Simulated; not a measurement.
{"formula": "Ca2RuGa2", "space_group": "Immm", "property": "plasma frequency and Fermi velocity", "method": {"name": "r²SCAN", "program": "The DFT code and BoltzTraP2 26.3.1", "known_error": "In our tests on 28 metals, its plasma frequencies missed the measured ones by 13% in the median and were mostly too high, most of all in the magnets Fe and FeSn, at 1.7 and 2.6 times the measured."}, "notes": ["BoltzTraP2 interpolated the bands from 903 irreducible k-points. The sums over the Fermi surface are at 300 K, without spin–orbit coupling. The plasma frequency is Drude's, unscreened. All electrons are taken to have one mean free path λ, which isn't calculated. Correlations that make electrons heavier are left out."], "values": {"plasma_frequency_eV": 4.18, "rms_fermi_velocity_1e5_m_per_s": 5.37, "resistivity_times_mean_free_path_1e-16_ohm_m2": 16.6, "lowest_plasma_frequency_eV": 2.68, "highest_plasma_frequency_eV": 5.93, "resistivity_times_mean_free_path_along_best_axis_1e-16_ohm_m2": 9.11, "resistivity_times_mean_free_path_along_worst_axis_1e-16_ohm_m2": 28.8}, "structure": {"cell": {"a": 4.136, "b": 5.752, "c": 9.253}, "sites": [["Ca", "4i", 0, 0, 0.3027], ["Ru", "2b", 0, 0.5, 0.5], ["Ga", "4g", 0, 0.2411, 0]], "relaxed_in": "r²SCAN", "starting_structure": "a calculated one from the Alexandria database"}, "ground_state": {"method": "r²SCAN", "program": "dft", "energy_above_hull_meV_per_atom": 45, "magnetic_order": "none"}, "notes_on_the_results": {"notes": ["The plasma frequency is 5.93 eV along a, 3.17 along b and 2.68 along c, with a root mean square of 4.18. On their own k-mesh, these sums have 0.51 states per eV and atom at the Fermi level.", "The resistivity times λ is 9.11 × 10⁻¹⁶ Ω m² along a, 27.7 along c and 28.8 along b, with a harmonic mean of 16.6."]}, "run_times": {"this_property": ["r²SCAN single point with band energies, 4 runs (5 atoms, 480 k-points): from 14 s (bands at 313 k-points) to 28 s (bands at 320 k-points) on 4 vCPUs (AMD EPYC), summing to 76 s.", "r²SCAN single point with band energies (5 atoms, 480 k-points, bands at 903 k-points): 9 s on 16 vCPUs (AMD EPYC).", "BoltzTraP2, band interpolation and Boltzmann transport, 3 runs (5 atoms, 4 bands): from 4 s (136 irreducible k-points) to 5 s (903 irreducible k-points) on 4 vCPUs (AMD EPYC), summing to 13 s.", "Together these used 8.3 vCPU-minutes."]}}